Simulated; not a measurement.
{"formula": "La2CoTiO6", "space_group": "P2_1/c", "property": "refractive index and optical absorption", "method": {"name": "r²SCAN+U by independent particles, moved to HSE06's gap, without excitons, local fields, phonons or spin–orbit coupling", "program": "dft", "known_error": "We have no test on magnets, and in our tests on 54 other crystals with direct gaps over 1.2 eV, it missed the refractive index measured below the gap by 3% on average."}, "notes": ["In a magnet one shift for all transitions is crude, and those within an ion's own shell, which colour many such crystals, are missing. r²SCAN+U misplaces the f levels of La, so the transitions from or to them are unreliable.", "The onsets share the error of HSE06's gap. In our tests on 44 magnetic insulators of 3d metals, HSE06 missed the measured gap, mostly an edge of absorption, by 0.7 eV on average, and was usually too wide.", "The remaining notes are on the crystal's structure and ground state.", "In our tests on oxides, the gap in r²SCAN with a U missed measured ones by 0.5 eV on average, and was about as often too wide as too narrow.", "r²SCAN+U can choose the wrong magnetic order, or give one to a crystal that really has none."], "caution": "The crystal's structure or ground state is in some doubt; see the notes after the results.", "values": {"refractive_index_at_long_wavelengths": 2.21, "electronic_permittivity": 4.87, "refractive_index_at_589_nm": 2.27, "refractive_index_at_589_nm_by_polarisation": {"nearly perpendicular to the ab plane": 2.26, "along b": 2.28, "at 5° from a": 2.28}, "birefringence_at_long_wavelengths": 0.022, "birefringence_at_589_nm": 0.023, "abbe_number": 25, "onset_of_direct_absorption_at_1_per_μm_eV": 3.96, "onset_above_band_gap_eV": 0.13, "onset_of_direct_absorption_at_10_per_μm_eV": 4.25, "direct_absorption_at_589_nm_per_μm": 0, "efficiency_of_an_ideal_solar_cell_0.5_μm_thick_by_direct_absorption_percent": 0.0}, "structure": {"cell": {"a": 5.561, "b": 5.64, "c": 9.644, "beta": 125.1}, "sites": [["La", "4e", 0.2578, 0.0412, 0.7494], ["Co", "2a", 0, 0, 0], ["Ti", "2d", 0.5, 0, 0.5], ["O", "4e", 0.1771, 0.0213, 0.2587], ["O", "4e", 0.2614, 0.7025, 0.0418], ["O", "4e", 0.3445, 0.2192, 0.0452]], "relaxed_in": "r²SCAN+U (U = 2.3 eV on Co and 1.4 eV on Ti)", "starting_structure": "a calculated one from the Open Quantum Materials Database"}, "ground_state": {"method": "r²SCAN+U", "program": "dft", "energy_above_hull_meV_per_atom": 0, "magnetic_order": "antiferromagnetic"}, "notes_on_the_results": {"notes": ["Every transition is moved up by 0.89 eV, which makes the least direct gap 3.92 eV, as in HSE06. The band gap in HSE06 is 3.83 eV, and without phonons nothing is absorbed between the two.", "The transition across r²SCAN+U's least direct gap is forbidden or nearly so: its Kane energy 2|p|²/m is under 0.01 eV. The first transition at that point whose mean Kane energy is 1 eV or more lies 1.41 eV higher.", "Some polarisation reaches 1 per μm at 3.93 eV, and at 4.05 eV all of them do, a spread of 0.12 eV. The first polarisation lies at 7° from a and the last at 47° from a, 54° apart.", "Up to 11 eV, the mean ε₂, smoothed, has peaks of 2.1 at 4.5 eV, 5.9 at 5.9 eV, 5.8 at 7.0 eV and 6.5 at 9.2 eV.", "The remaining notes are on the crystal's structure and ground state.", "Learned potentials relaxed some other structures of this formula and put them higher, and DFT didn't calculate them, so one may still be lower."]}, "run_times": {"this_property": ["HSE06 single point with band energies (40 atoms, 18 k-points, bands at 3 k-points, spin-polarised): 2.5 min on 32 vCPUs (AMD EPYC).", "r²SCAN+U single point with independent-particle optics, 2 runs (40 atoms, 80 k-points, spin-polarised): 3.2 min (1 k-point for the optics, 196 empty bands) and 81 min (247 empty bands) on 16 vCPUs (AMD EPYC).", "Together these used 24 vCPU-hours."]}}